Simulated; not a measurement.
{"step": "CNH* → NH* + C*", "face": "η₂-CuAl(001)", "about": "Part of a network of reactions for the thermal atomic layer deposition of CuAl on itself. The slab was cut from the crystal at rev-vdW-DF2's lattice (a = 12.064, b = 4.085, c = 6.914 Å), and is 11.3 Å thick, with its lowest 70% of atoms held and Al and Cu outermost. That cell is monoclinic, with β = 124.9°. In rev-vdW-DF2 it had the lowest surface energy of 43 endings of 6 low-index faces that aren't polar, each in its smallest cell, at chemical potentials midway between those of the film's equilibria with its two neighbouring solids. In rev-vdW-DF2's tests of this slab with Cl, CO and an adatom, a finer k-mesh than the energies' moved an energy of adsorption by up to 0.02 eV (1.6%), a wider cell (where the site was the same) by 0.01 eV (1.1%), and more held layers by 0.05 eV (3.6%), where the percentages are of those energies' mean size. The film is taken to be this form of the crystal, though it may grow in another, or be amorphous.", "method": "Plane-wave PAW DFT in our DFT code. rev-vdW-DF2 made the structures and vibrations, from starts that learned potentials proposed, and r²SCAN+rVV10, optB88-vdW and RPBE are single points on those structures. optB88-vdW is close kin to rev-vdW-DF2, so their agreement shows little, and RPBE has no dispersion, so it binds large fragments too weakly. A star marks what is adsorbed. Each fragment is alone in its cell on a clean face, where a film that grows is crowded and rough. Energies are electronic, with no zero-point energy unless they say so. The slab is Al60Cu55, with its lowest 80 atoms held, in a cell of 1.23 nm² by 27.5 Å, with a dipole correction. Its k-mesh is 2×2 shifted for structures and 3×3 shifted for energies, which are extrapolated from a Gaussian smearing of 0.2 eV. Each energy had a search for lower electronic states. rev-vdW-DF2's also tested for a magnet, and the other methods have spin only where it found one. Wavenumbers are with the slab held still, so by the reduced mass the stretch of a bond to one of its atoms is too low, by up to about half where that atom is much the lighter. Reactants and products are each at their lowest found, and apart, from runs that aren't among those timed here. Atoms count as bonded within 1.22 times the sum of their covalent radii plus 0.1 Å, and hollows of different stacking aren't told apart.", "search": "The learned potential PET-MAD began 18 scans and 40 guesses with the bonds half made, and refined the lowest, which it also tried at 24 other places. Another learned potential climbed from 32 copies of the lowest tops. DFT tried 2 of the lowest paths, and a lower one may exist. Moves between sites and conformers are taken to be faster than the step. One calculator jumped between all these structures, which is the likely cause of any warning on its trajectory's energy.", "known_errors": ["Against 15 barriers of small molecules on Ru, Rh, Ir and NiAl, derived from measurements (three are those of functionals that match molecular beams, one of them RPBE), the mean absolute error was 0.41 eV (46% of the mean size) in rev-vdW-DF2, 0.50 (55%) in r²SCAN+rVV10, 0.35 (39%) in optB88-vdW and 0.16 (18%) in RPBE. On average rev-vdW-DF2 put the 7 from the gas 0.56 eV (77%) too low, the 5 splittings on the surface 0.29 eV (31%) too low and the 3 recombinations 0.28 eV (22%) too high. In rev-vdW-DF2, 29 differences between them of over 0.2 eV (0.87 on average) were 58% off, and 86% had the right sign. So rev-vdW-DF2 missed our pass mark (0.2 eV and 25%, with differences under 50% off and 85% right in sign). RPBE met it. Trends between faces are barely tested. No measured case had a halogen, a precursor or a large ligand, or was on Mo or a silicide.", "A random 162 steps were searched again on PET-MAD alone, about three times as hard and from another seed. In rev-vdW-DF2 its top was over 0.1 eV lower (about 14% of a typical barrier) in 24, and that much higher in 11. Only 10 of the lower ones were converged saddles that lead to the products, and those were at most 0.5 eV lower.", "As a test of the program alone, VASP made r²SCAN+rVV10 single points on the same structures for 1099 steps of smaller fragments without spin. Its barriers differed from our DFT code's by a mean 0.004 eV (0.6% of their mean size), and by at most 0.03."], "outcome": "The top is a saddle that was converged on DFT's forces, with a negative curvature along its mode. DFT relaxations from its two sides gave the structures before and after it. Those could stop at 0.05 eV/Å, so either may be a shelf and no true minimum.", "top_above_the_reactants_eV": {"rev-vdW-DF2": 1.18, "r²SCAN+rVV10": 1.31, "optB88-vdW": 1.08, "RPBE": 1.17, "range": "0.23 eV, 19% of their mean size (0.23 eV without RPBE)"}, "reaction_energy_eV": {"rev-vdW-DF2": -0.18, "r²SCAN+rVV10": -0.03, "optB88-vdW": -0.36, "RPBE": -0.29, "range": "0.33 eV, 153% of their mean size (0.33 eV without RPBE)", "signs": "too near zero to tell"}, "rates": {"about": "By transition-state theory, at kT/h over the highest in free energy of the top and the two sides, with no tunnelling, diffusion or count of equivalent paths. Where two fragments meet, a constant is per site, and is to be multiplied by both coverages. The adsorbate's atoms vibrate harmonically on a rigid slab, with imaginary modes and those under 50 cm⁻¹ raised to that, which understates the entropy of what is loosely bound.", "°C": [200, 300, 400], "forward": {"rev-vdW-DF2_zero_point_change_to_the_top_eV": -0.07, "rev-vdW-DF2_prefactor_over_the_top_at_300_°C_per_s": "8.7e+12", "log10_rate_constant_per_s": {"rev-vdW-DF2": [1.0, 3.1, 4.6], "r²SCAN+rVV10": [-0.3, 2.0, 3.7], "optB88-vdW": [2.1, 4.0, 5.4], "RPBE": [1.1, 3.3, 4.7], "range": [2.4, 2.0, 1.7], "range_without_RPBE": [2.4, 2.0, 1.7]}}, "backward": {"rev-vdW-DF2_zero_point_change_to_the_top_eV": 0.0, "rev-vdW-DF2_prefactor_over_the_top_at_300_°C_per_s": "3.0e+12", "log10_rate_constant_per_s": {"rev-vdW-DF2": [-2.1, 0.5, 2.3], "r²SCAN+rVV10": [-1.7, 0.7, 2.5], "optB88-vdW": [-2.8, -0.1, 1.7], "RPBE": [-3.0, -0.3, 1.6], "range": [1.3, 1.0, 0.9], "range_without_RPBE": [1.1, 0.8, 0.8]}}}, "in_rev-vdW-DF2": {"apart": {"CNH*": "C to 2 Al and 2 Cu; N to 2 Al", "C*": "C to 3 Al and 2 Cu", "NH*": "N to 2 Al"}, "along_the_path": {"before": {"eV_against_the_top_on_the_structures_mesh": -1.15, "parting_C1–N2_Å": 1.47, "bonded": "C to 2 Al and 2 Cu; N to 2 Al"}, "top": {"eV_against_the_top_on_the_structures_mesh": 0.0, "parting_C1–N2_Å": 2.31, "bonded": "C to 2 Al and 2 Cu; N to 2 Al"}, "after": {"eV_against_the_top_on_the_structures_mesh": -1.36, "parting_C1–N2_Å": 2.96, "bonded": "C to 3 Al and 2 Cu; N to 3 Al"}}, "at_the_top": {"bonds_to_the_slab_Å": {"C1–Cu(s)": [1.92, 2.02], "C1–Al(s)": [1.93, 2.05], "N2–Al(s)": [1.88, 1.91]}, "own_bonds_Å": {"N2–H3": 1.03}, "bader_charge_e": -2.93, "bader_charges_e": {"C1": -1.67, "N2": -1.61, "H3": 0.35}, "work_function_eV": {"clean": 4.09, "with_it": 4.07}, "d_band_centre_of_the_bonded_atoms_when_clean_eV": -3.68, "largest_move_of_a_slab_atom_Å": 0.84, "wavenumbers_cm-1": "199i 369 374 443 466 505 640 869 3385", "structure_Å": "C1 0.00 0.00 0.52; N2 0.32 -2.09 1.46; H3 0.26 -2.10 2.48; Cu(s) -0.09 -0.56 -1.42; Al(s) -1.53 1.12 0.13; Al(s) 1.66 -1.21 0.41; Cu(s) 1.18 1.43 0.04; Al(s) -1.10 -2.45 0.27"}}, "notes_on_the_results": {"doubts": ["The top moves an atom of the slab by 0.84 Å, so it doesn't simply lie on the face as that was cut."]}, "run_times": ["a search for a fragment's poses with the learned potential PET-MAD (118 atoms): 368 s on 16 vCPUs (Intel Xeon).", "a search for a step's saddles with the learned potential PET-MAD (118 atoms): 1,667 s on 16 vCPUs (AMD EPYC).", "rev-vdW-DF2 search for a saddle and its ends in our DFT code, with the learned potential PET-MAD choosing the steps (118 atoms): 1,656 s on 16 vCPUs (Intel Xeon).", "rev-vdW-DF2 relaxation of a slab in our DFT code (115 atoms): 109 s on 16 vCPUs (Intel Xeon).", "rev-vdW-DF2 single point on a slab in our DFT code, with a search for lower electronic states, 3 runs (115 to 118 atoms): 61 to 1,101 s each on 16 vCPUs (Intel Xeon).", "r²SCAN+rVV10 single point on a slab in our DFT code, with a search for lower electronic states, 2 runs (115 to 118 atoms): 171 to 261 s each on 16 vCPUs (AMD EPYC).", "optB88-vdW single point on a slab in our DFT code, with a search for lower electronic states, 2 runs (115 to 118 atoms): 266 to 275 s each on 16 vCPUs (Intel Xeon).", "RPBE single point on a slab in our DFT code, with a search for lower electronic states, 2 runs (115 to 118 atoms): 43 to 164 s each on 16 vCPUs (AMD EPYC, Intel Xeon).", "searches for saddles and their ends with a learned potential, and not DFT (118 atoms): 27 s on one shared H100.", "rev-vdW-DF2 force constants of an adsorbate by finite differences in our DFT code (118 atoms): 412 s on 16 vCPUs (AMD EPYC)."]}